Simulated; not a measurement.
{"formula": "TaV4W", "space_group": "F-43m", "property": "electron–phonon coupling and superconductivity", "method": {"name": "Harmonic phonons and their coupling to the electrons by linear response in PBEsol, with spin–orbit coupling, and then the isotropic Eliashberg equations, with an assumed μ* of 0.13, the conventional value (arXiv:cond-mat/9604124), which we take at the phonons' root mean square energy", "program": "dft", "known_error": "In our tests on 11 heavy superconductors it gave 0.4 to 3.4 times the measured transition temperatures, and typically 0.8 times."}, "notes": ["The mesh of phonons stands for a supercell 12 Å wide. The electrons' smearing of 0.4 eV, with which the phonons were calculated, can hide a weak charge-density wave. For the sums over the Fermi surface, the phonons and their coupling were interpolated onto a much denser mesh.", "A transition temperature of zero means that none was found down to 0.1 K.", "It's in PBEsol since we don't run r²SCAN's linear response with spin–orbit coupling."], "caution": "Some of these results are doubtful; see the notes after them.", "values": {"electron_phonon_coupling_lambda": 0.14, "lambda_by_the_element_that_moves": {"Ta": 0.02, "V": 0.11, "W": 0.02}, "three_lowest_branches_share_of_lambda_percent": 14, "most_strongly_coupled_share_of_the_zone_that_gives_half_of_lambda_percent": 44, "superconducting_temperature_K": 0.0, "superconducting_temperature_at_other_mu_star_K": {"0.10": 0, "0.16": 0}, "superconducting_temperature_anisotropic_K": 0.0, "sommerfeld_coefficient_with_phonon_enhancement_mJ_per_K2_per_mol_of_formula_units": 4.5, "states_of_both_spins_at_fermi_level_per_eV_per_atom": 0.27, "plasma_energy_eV": 3.5, "root_mean_square_fermi_speed_1e6_m_per_s": 0.49, "coupling_weighted_logarithmic_mean_phonon_energy_meV": 27, "coupling_weighted_root_mean_square_phonon_energy_meV": 31, "lambda_times_mean_square_phonon_energy_meV2": 140, "phonon_energy_below_which_half_of_lambda_lies_meV": 31, "highest_phonon_energy_meV": 52}, "structure": {"cell": {"a": 7.029}, "sites": [["Ta", "4a", 0, 0, 0], ["V", "16e", 0.625, 0.625, 0.625], ["W", "4c", 0.25, 0.25, 0.25]], "relaxed_in": "r²SCAN", "starting_structure": "a calculated one from the Open Quantum Materials Database"}, "ground_state": {"method": "r²SCAN", "program": "dft", "energy_above_hull_meV_per_atom": 0, "magnetic_order": "none"}, "notes_on_the_results": {"notes": ["The values aren't for the structure given, but for the one to which it relaxes again in PBEsol without spin–orbit coupling, where its volume is 1.9% smaller.", "With an eighth of the points on the mesh for the Fermi surface, λ comes out 2% lower. The full mesh's density of states is within 3% of the converged one. The phonons' own mesh wasn't refined. At q = (0.5, 0.5, 0.5) in the reciprocal axes of the cell that is given, where a distortion would double the primitive cell, the phonons are merely interpolated, so an instability there could be missed."]}, "run_times": {"this_property": ["PBEsol single point, 2 runs (6 atoms): 6 s (5×5×5 k-mesh) and 11 s (1,024 k-points) on 4 vCPUs (Intel Xeon).", "PBEsol relaxation (6 atoms, 432 k-points, 5 steps): 14 s on 4 vCPUs (Intel Xeon).", "PBEsol+SOC DFPT electron–phonon coupling with its ground state, Boltzmann resistivity and Eliashberg equations (6 atoms, 432 k-points, 16-point q-mesh, 8,192-point fine k- and q-mesh): 19 min on 60 vCPUs (AMD EPYC).", "Together these used 19 vCPU-hours."]}}